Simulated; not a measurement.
{"formula": "SrAl2Si2O8", "space_group": "C2/c", "property": "Bader charges", "method": {"name": "r²SCAN, with Bader's analysis of the density", "program": "our DFT code", "known_error": "In our tests on over 100 crystals, our DFT code's and VASP's mean charges of an element differed by 0.01 e in the median, and by about 0.3 e at most, in perchlorates, where our DFT code's match a calculation with all the electrons."}, "notes": ["A Bader charge is not an oxidation state: in a salt it's usually smaller, and in an alloy it also counts how the atoms share the space.", "Our own script averages the atoms' charges, and gives any maximum of the density on a bond between two like atoms of a non-metal or metalloid to those atoms.", "The remaining notes are on the crystal's structure and ground state.", "A real form can lie above another if it is made at high pressure or temperature. DFT can also misrank two forms, as r²SCAN puts rutile above anatase, and hcp Co above bcc.", "The gap in r²SCAN is typically 20 to 30% too narrow, by our tests."], "values": {"mean_charges_e": {"Sr": 1.71, "Al": 2.58, "Si": 3.33, "O": -1.69}, "mean_basin_volumes_Å3": {"Sr": 18.2, "Al": 3.5, "Si": 2.8, "O": 18.1}}, "structure": {"cell": {"a": 13.088, "b": 13, "c": 8.405, "beta": 99.95}, "sites": [["Sr", "8f", 0.1847, 0.2473, 0.202], ["Al", "8f", 0.0799, 0.3704, 0.5231], ["Al", "8f", 0.1332, 0.0728, 0.8863], ["Si", "8f", 0.0786, 0.1371, 0.5126], ["Si", "8f", 0.1416, 0.4237, 0.8992], ["O", "8f", 0.0461, 0.1319, 0.9948], ["O", "8f", 0.0545, 0.3742, 0.9923], ["O", "8f", 0.1078, 0.25, 0.4473], ["O", "8f", 0.1196, 0.0593, 0.3876], ["O", "8f", 0.1318, 0.4532, 0.3952], ["O", "8f", 0.1386, 0.1242, 0.6969], ["O", "8f", 0.1437, 0.3754, 0.7224], ["O", "8f", 0.2498, 0.3785, 0.0042]], "relaxed_in": "r²SCAN", "starting_structure": "a calculated one from the Materials Project"}, "ground_state": {"method": "r²SCAN", "program": "our DFT code", "energy_above_hull_meV_per_atom": 9, "magnetic_order": "none"}, "notes_on_the_results": {"notes": ["The remaining notes are on the crystal's structure and ground state.", "The crystal lies 9 meV per atom above another structure of this formula, one from OQMD in space group P2_1/c."]}, "run_times": {"this_property": ["Our DFT code, r²SCAN single point with Bader charges (52 atoms, 60 k-points): 37 s on 16 vCPUs (AMD EPYC)."]}}